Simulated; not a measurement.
{"series": "Ru adatoms on Rh(111), with a pseudomorphic cap beneath them", "what_changes": "the cap", "about": "These values are gathered from the members' own records, and the series may have further members that aren't given here. A pair of members is compared in the methods that have both. The methods disagree on it if two put it in opposite orders, each by more than any stated margin, and it's otherwise too close to tell if one is within that margin. Signs are counted likewise. A percentage is null where the mean size is within the margin. Agreement between methods doesn't show that they're right.", "quantities": [{"quantity": "barrier for hopping, in the easiest direction, in eV", "methods_and_checks": [{"for": ["none"], "about": "Plane-wave PAW in the DFT code. Sites and paths were searched on a learned potential that was corrected to each member's first method, and were converged in every semilocal one, while any hybrid's values are single points. A barrier for hopping is the highest saddle on the lowest route that was found from the adatom's lowest site to a copy of it, less that site's energy. On flat faces, mostly of metals, r²SCAN+rVV10's barriers have a median error of 26% against 87 measurements, which misses our mark of 20%."}, {"for": ["1 Co layer", "2 Co layers", "2 Cu layers", "1 Ru layer", "2 Ru layers", "1 Ir layer", "2 Ir layers"], "about": "Plane-wave PAW in the DFT code. Sites and paths were searched on a learned potential that was corrected to each member's first method, and were converged in every semilocal one, while any hybrid's values are single points. A barrier for hopping is the highest saddle on the lowest route that was found from the adatom's lowest site to a copy of it, less that site's energy. On flat faces, mostly of metals, r²SCAN+rVV10's barriers have a median error of 26% against 87 measurements, which misses our mark of 20%. No strained, capped, alloyed or partly covered metal was among them."}], "members": [{"member": "none", "note": "Its own record lists a doubt.", "PBEsol": 0.228, "r²SCAN+rVV10": 0.14, "RPBE": 0.179}, {"member": "1 Co layer", "note": "Its own record lists a doubt.", "PBEsol": 0.497, "r²SCAN+rVV10": 0.156, "RPBE": 0.048}, {"member": "2 Co layers", "note": "Its own record lists a doubt.", "PBEsol": 0.564, "r²SCAN+rVV10": 0.355, "RPBE": 0.251}, {"member": "2 Cu layers", "note": "Its own record lists a doubt.", "PBEsol": 0.212, "r²SCAN+rVV10": 0.07, "RPBE": 0.032}, {"member": "1 Ru layer", "note": "Its own record lists a doubt.", "PBEsol": 0.5, "r²SCAN+rVV10": 0.414, "RPBE": 0.452}, {"member": "2 Ru layers", "note": "Its own record lists a doubt.", "PBEsol": 0.598, "r²SCAN+rVV10": 0.522, "RPBE": 0.561}, {"member": "1 Ir layer", "note": "Its own record lists a doubt.", "PBEsol": 0.324, "r²SCAN+rVV10": 0.234, "RPBE": 0.285}, {"member": "2 Ir layers", "note": "Its own record lists a doubt.", "PBEsol": 0.293, "r²SCAN+rVV10": 0.226, "RPBE": 0.26}], "agreement": {"margin": 0.02, "all methods": {"on_each_member's_sign": {"agree": 8, "disagree": 0}, "on_each_pair's_order": {"agree": 18, "disagree": 5, "too_close_to_tell": 5}}, "r²SCAN+rVV10 against PBEsol": {"on_each_member's_sign": {"agree": 8, "disagree": 0}, "on_each_pair's_order": {"agree": 21, "disagree": 3, "too_close_to_tell": 4}, "mean_difference": -0.137, "mean_absolute_difference_as_percent_of_the_mean_size": 34.2, "mean_absolute_difference_in_changes_between_members_as_percent_of_their_mean_size": 53.2}, "RPBE against PBEsol": {"on_each_member's_sign": {"agree": 8, "disagree": 0}, "on_each_pair's_order": {"agree": 19, "disagree": 5, "too_close_to_tell": 4}, "mean_difference": -0.143, "mean_absolute_difference_as_percent_of_the_mean_size": 35.7, "mean_absolute_difference_in_changes_between_members_as_percent_of_their_mean_size": 91.1}}}, {"quantity": "adsorption energy, in eV", "methods_and_checks": ["Plane-wave PAW in the DFT code. Sites and paths were searched on a learned potential that was corrected to each member's first method, and were converged in every semilocal one, while any hybrid's values are single points. An adsorption energy is from the clean slab and the free atom, and is negative where the atom binds. Against 26 measured adsorption energies of metal atoms, nearly all on metals, r²SCAN+rVV10's median error is 26% (0.53 eV; always guessing the measured median gives 15%), and it binds too strongly in 21. That misses our mark of 10%."], "members": [{"member": "none", "note": "Its own record lists a doubt.", "PBEsol": -5.356, "r²SCAN+rVV10": -4.591, "RPBE": -3.979}, {"member": "1 Co layer", "note": "Its own record lists a doubt.", "PBEsol": -6.458, "r²SCAN+rVV10": -5.29, "RPBE": -4.566}, {"member": "2 Co layers", "note": "Its own record lists a doubt.", "PBEsol": -6.096, "r²SCAN+rVV10": -5.386, "RPBE": -4.478}, {"member": "1 Cu layer", "note": "Its own record lists a doubt, and the adatom is only metastable on the surface. A rearranged structure has an adsorption energy of -6.03 eV in PBEsol.", "PBEsol": -4.855, "r²SCAN+rVV10": -3.961, "RPBE": -3.116}, {"member": "2 Cu layers", "note": "Its own record lists a doubt.", "PBEsol": -4.277, "r²SCAN+rVV10": -3.609, "RPBE": -2.843}, {"member": "1 Ru layer", "note": "Its own record lists a doubt.", "PBEsol": -6.521, "r²SCAN+rVV10": -5.57, "RPBE": -5.074}, {"member": "2 Ru layers", "note": "Its own record lists a doubt.", "PBEsol": -6.196, "r²SCAN+rVV10": -5.178, "RPBE": -4.757}, {"member": "1 Ir layer", "note": "Its own record lists a doubt.", "PBEsol": -5.696, "r²SCAN+rVV10": -5.011, "RPBE": -4.436}, {"member": "2 Ir layers", "note": "Its own record lists a doubt.", "PBEsol": -5.704, "r²SCAN+rVV10": -5.008, "RPBE": -4.414}], "agreement": {"margin": 0.02, "all methods": {"on_each_member's_sign": {"agree": 9, "disagree": 0}, "on_each_pair's_order": {"agree": 32, "disagree": 3, "too_close_to_tell": 1}}, "r²SCAN+rVV10 against PBEsol": {"on_each_member's_sign": {"agree": 9, "disagree": 0}, "on_each_pair's_order": {"agree": 33, "disagree": 2, "too_close_to_tell": 1}, "mean_difference": 0.839, "mean_absolute_difference_as_percent_of_the_mean_size": 14.8, "mean_absolute_difference_in_changes_between_members_as_percent_of_their_mean_size": 23.3}, "RPBE against PBEsol": {"on_each_member's_sign": {"agree": 9, "disagree": 0}, "on_each_pair's_order": {"agree": 34, "disagree": 1, "too_close_to_tell": 1}, "mean_difference": 1.5, "mean_absolute_difference_as_percent_of_the_mean_size": 26.4, "mean_absolute_difference_in_changes_between_members_as_percent_of_their_mean_size": 27.5}}}, {"quantity": "barrier for exchange with a surface atom, in eV", "methods_and_checks": ["Plane-wave PAW in the DFT code. Sites and paths were searched on a learned potential that was corrected to each member's first method, and were converged in every semilocal one, while any hybrid's values are single points. In an exchange the adatom takes a surface atom's place, and that atom becomes the adatom. On flat faces, mostly of metals, r²SCAN+rVV10's barriers have a median error of 26% against 87 measurements, which misses our mark of 20%. No strained, capped, alloyed or partly covered metal was among them."], "members": [{"member": "2 Co layers", "note": "Its own record lists a doubt.", "PBEsol": 0.372, "RPBE": 0.506}, {"member": "2 Cu layers", "note": "Its own record lists a doubt.", "PBEsol": 0.232, "r²SCAN+rVV10": 0.406, "RPBE": 0.45}], "agreement": {"margin": 0.02, "all methods": {"on_each_member's_sign": {"agree": 2, "disagree": 0}, "on_each_pair's_order": {"agree": 1, "disagree": 0}}, "RPBE against PBEsol": {"on_each_member's_sign": {"agree": 2, "disagree": 0}, "on_each_pair's_order": {"agree": 1, "disagree": 0}, "mean_difference": 0.176, "mean_absolute_difference_as_percent_of_the_mean_size": 58.3, "mean_absolute_difference_in_changes_between_members_as_percent_of_their_mean_size": 60.0}}}]}